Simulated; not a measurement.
{"material": "amorphous Sn₇₆Zn₁₃Ge₁₁ oxide", "nominal_atomic_percent": {"Ge": 3.83, "O": 65.16, "Sn": 26.48, "Zn": 4.53}, "how_its_cells_were_made": "The learned potential PET-MAD-S 1.6 cooled 6 melts of about 100 atoms (starting temperature 3300 to 3900 K) at 73 to 85 K/ps, with its pressure corrected to DFT's, to 45% of their starting temperature, and then to 300 K in a few ps. VASP, in r²SCAN+rVV10 without spin, then relaxed each glass's atoms and volume at 0 K. Springs kept the hot anions from pairing. So fast a quench leaves more disorder than a real glass has, and the composition may really crystallise or unmix.", "cell": "Number 4 of 6. One cell's values scatter about the glass's.", "atoms_in_the_cell": {"Ge": 3, "O": 65, "Sn": 27, "Zn": 5}, "structure": {"method": "A learned potential's quench, last relaxed in r²SCAN+rVV10 by our DFT code.", "cubic_cell_side_angstrom": 10.689, "positions_angstrom": {"Ge": [[8.03, 2.31, 5.11], [9.16, 5.62, 7.46], [6.97, 9.09, 3.65]], "O": [[6.95, 8.32, 10.05], [8.46, 2.01, 8.48], [6.79, 1.12, 6.01], [4.52, 9.64, 0.54], [0.58, 1.44, 2.12], [8.69, 2.14, 3.42], [10.67, 8.57, 3.83], [8.15, 7.86, 2.74], [9.99, 6.93, 8.37], [4.01, 1.84, 4.15], [4.17, 4.39, 10.58], [0.89, 3.09, 3.96], [0.93, 9.53, 1.33], [9.48, 7.99, 0.07], [5.62, 8.03, 2.82], [4.36, 5.9, 7.63], [0.66, 6.8, 1.48], [5.52, 2.91, 7.7], [2.04, 7.03, 7.1], [6.86, 3.59, 10.02], [1.35, 4.26, 1.6], [6.43, 3.11, 4.73], [9.08, 2.53, 0.92], [1.66, 5.82, 4.41], [9.91, 6.18, 5.94], [7.48, 5.99, 7.84], [3.46, 1.16, 6.78], [6.82, 4.75, 2.6], [1.19, 0.49, 4.66], [0.08, 9.65, 6.56], [1.63, 7.87, 9.69], [1.48, 4.28, 6.53], [3.99, 7.44, 10.28], [6.93, 5.76, 4.99], [4.43, 6.76, 4.98], [5.56, 0.19, 8.22], [2.87, 9.68, 8.06], [9.33, 1.08, 5.75], [4.18, 4.16, 5.5], [2.35, 0.14, 10.36], [0.81, 1.4, 7.51], [5.52, 9.76, 4.72], [9.3, 5.32, 10.58], [8.98, 3.69, 5.72], [8.25, 10.3, 3.92], [6.07, 2.27, 1.79], [5.28, 8.31, 7.44], [4.05, 4.98, 2.56], [6.44, 10.4, 2.26], [7.33, 0.57, 10.54], [2.91, 2.77, 8.86], [9.79, 4.98, 3.26], [3.16, 2.15, 1.57], [9.24, 10.35, 1.28], [9.86, 4.17, 8.17], [4.8, 1.54, 10.25], [3.33, 10.45, 2.72], [7.33, 8.35, 5.61], [1.53, 4.9, 9.56], [10.18, 10.47, 9.45], [6.28, 6.1, 0.42], [2.72, 8.96, 5.35], [0.67, 2.45, 10.19], [3.05, 7.73, 2.27], [8.15, 9.89, 7.94]], "Sn": [[5.43, 4.83, 4.04], [4.96, 2.23, 5.85], [10.08, 10.24, 4.65], [5.6, 7.92, 0.76], [3.43, 7.72, 8.37], [1.02, 3.31, 8.24], [9.64, 0.61, 7.68], [6.55, 1.79, 9.09], [0.23, 6.43, 10.14], [8.42, 9.63, 10.05], [3.93, 8.78, 3.86], [6.15, 6.81, 6.44], [0.45, 0.57, 0.33], [10.03, 8.4, 1.98], [0.03, 4.54, 5.04], [7.84, 1.13, 1.83], [2.96, 5.67, 5.99], [2.2, 5.88, 2.5], [2.02, 10.49, 6.37], [5.84, 4.19, 0.96], [3.62, 0.75, 8.83], [2.25, 1.57, 3.34], [2.6, 8.86, 0.52], [10.28, 3.25, 2.34], [2.45, 3.41, 0.14], [6.46, 9.89, 6.69], [4.73, 0.75, 1.52]], "Zn": [[8.14, 6.0, 3.37], [0.26, 7.72, 6.82], [8.89, 3.52, 9.89], [7.85, 6.47, 10.03], [4.59, 4.26, 8.68]]}}, "density": {"method": "The volume that VASP's r²SCAN+rVV10 gave after the learned potential's quench.", "known_error": "It was 4% from the measured density (root mean square) in 45 oxide glasses and dense films.", "g_per_cm3": 6.51}, "thermal_conductivity": {"method": "Calculated by the harmonic theory of Allen and Feldman, in r²SCAN+rVV10 without spin, by our plane-wave PAW DFT code. That relaxed the cell's atoms again at its volume, to 0.003 eV/Å, and found its force constants by perturbation theory, at 500 eV and Γ. They were interpolated to 4×4×4 wavevectors, with the long-ranged forces of the Born charges. A mode's diffusivity sums its couplings to the others by the heat flux, and we gave that sum's delta function a Gaussian's standard deviation of 1.1 meV, which is four spacings of the lower half of the modes. The modes have Bose–Einstein statistics, and the structure is frozen at every temperature. Anharmonicity, the long free paths of sound waves, any electrons' heat and a film's interfaces are left out.", "known_error": "It usually reads low, and it failed its check on films. For about 55 bulk oxide glasses at room temperature, it gave a median 0.8 of the measured value, and 0.65 to 1.1 for eight in ten. About a quarter of those were measured as diffusivities, which we multiplied by our own heat capacities. For 19 oxide and nitride films the median was 0.8 too, but that range was 0.5 to 1.6, and it predicted the changes between one laboratory's films no better than assuming none. In–Zn and In–Ga–Zn oxides read 0.45 to 0.75, and no oxide of Hf or Zr could be checked. Other temperatures are nearly unchecked, and the cold values can be much lower still, as Si₃N₄'s was at 100 K.", "at_300_k_w_per_m_k": 0.838, "along_x_y_and_z_at_300_k_w_per_m_k": [0.861, 0.792, 0.861], "by_temperature_w_per_m_k": {"100 K": 0.44, "150 K": 0.594, "200 K": 0.704, "250 K": 0.782, "300 K": 0.838, "400 K": 0.908, "500 K": 0.946, "600 K": 0.97}}, "dielectric_response": {"method": "Perturbation theory in r²SCAN+rVV10 by our DFT code, on a shifted 2×2×2 mesh, with the ions' part from the harmonic modes at Γ. One soft mode can dominate that part in a cell.", "known_error": "These weren't themselves checked against measurements. In 356 oxide cells both constants were a median 2% above those of a method in VASP, whose static constant erred by about 25% against measured oxides. That one was 1.6 to 1.8 times too high for five of nine films with much La or Zr, and only 0.4 to 0.6 of the four highest measured constants, those of Nb₂O₅, SrTa₂O₆, LaLuO₃ and a bismuth borate.", "electronic_dielectric_constant": 4.27, "static_dielectric_constant": 14.6, "mean_born_charges_e": {"Ge": 3.88, "O": -2.07, "Sn": 4.13, "Zn": 2.32}}, "run_times": ["r²SCAN+rVV10 relaxation, perturbation theory with a field and Allen–Feldman sums in our DFT code (100 atoms): 711 s on 16 vCPUs (AMD EPYC)."]}